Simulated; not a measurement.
{"formula": "Cr5MnIr6", "space_group": "Immm", "property": "orbital make-up of the electronic states", "method": {"name": "r²SCAN, with Löwdin's projections of the states", "program": "our DFT code", "known_error": "In our tests on 61 crystals, our DFT code and VASP agreed within 0.05 eV on a centre and 1 point on a share nine times in ten, but another choice of orbitals often changes a share by 10 to 60% of itself, and typically moves a centre by 0.1 eV, or by 0.3 for an early metal's d and 0.7 for a metal's p."}, "notes": ["Our DFT code projects the states on free atoms' orbitals, made orthogonal by Löwdin's method, and our own script averages over energy, so counts and shares are approximate.", "A shell's centre is the mean energy of the middle 80% of its filled states, over all its element's atoms, and its marks are the means around their 10% and 90% points. Its count includes its share of the bonds, so a formally empty shell has one too.", "Energies are from the Fermi level, and states are counted down to −12 eV, or −17 for Cr 3d. A shell may have gaps between its marks, so its centre is a mean and needn't be a level. Weight in a distant band can pull a mark far out, and the centre too.", "Densities of states are of both spins, and are converged to about 5%, except beside narrow peaks and in dips. Those at the Fermi level are averaged over about 0.1 eV, so beside a steep edge they take in its tail.", "The rest of the states lies in shells that aren't named, such as most elements' outer s, or in no orbital, as between the atoms. Most metals' empty p shells aren't projected on, so their neighbours' counts and shares take in part of that weight.", "These states are calculated without spin–orbit coupling, which would split Ir 5d.", "The remaining notes are on the crystal's structure and ground state.", "r²SCAN puts the magnetic metals Cr, Fe and Co too low in energy beside many of their compounds, so one that has been made can seem unstable, most of all where that element is among its competing phases.", "r²SCAN can give a metal moments that are too large, or that the real one lacks, and can choose the wrong order.", "r²SCAN's large moments on Cr made several metals' volumes over 5% too large in our tests."], "structure": {"cell": {"a": 3.834, "b": 7.388, "c": 11.527}, "sites": [["Cr", "2a", 0, 0, 0], ["Cr", "4i", 0, 0, 0.3305], ["Cr", "4j", 0.5, 0, 0.1655], ["Mn", "2d", 0.5, 0, 0.5], ["Ir", "4h", 0, 0.2494, 0.5], ["Ir", "8l", 0, 0.2502, 0.1664]], "relaxed_in": "r²SCAN", "starting_structure": "a calculated one from the Alexandria database"}, "values": {"filled_shells": {"Cr 3d": {"electrons_per_atom": 5.0, "centre_eV": -2.04, "lower_mark_eV": -4.9, "upper_mark_eV": -0.4}, "Mn 3d": {"electrons_per_atom": 5.6, "centre_eV": -2.79, "lower_mark_eV": -5.0, "upper_mark_eV": -0.9}, "Ir 5d": {"electrons_per_atom": 7.9, "centre_eV": -3.23, "lower_mark_eV": -5.4, "upper_mark_eV": -0.8}}, "states_at_the_fermi_level_per_eV_per_atom": 1.14, "mean_states_per_eV_per_atom_in_ranges_from_the_fermi_level": {"−1.5 to 0 eV": 1.32, "−0.3 to 0 eV": 1.2, "0 to 0.3 eV": 0.8, "0 to 1.5 eV": 0.52}, "shares_at_the_fermi_level_percent": {"Cr 3d": 41, "Ir 5d": 36, "Mn 3d": 4, "the rest": 19}, "states_at_the_fermi_level_per_eV_per_atom_of_its_element": {"Cr 3d": 1.12, "Mn 3d": 0.6, "Ir 5d": 0.82}}, "ground_state": {"method": "r²SCAN", "program": "our DFT code", "energy_above_hull_meV_per_atom": 6, "magnetic_order": "antiferromagnetic"}, "notes_on_the_results": {"notes": ["Within 1.5 eV of the Fermi level the density of states, per eV and atom and averaged over about 0.1 eV, is highest (1.81) at −0.70 eV. Within 1.5 eV of the Fermi level it is lowest (0.35) at +0.70 eV."]}, "run_times": {"this_property": ["Our DFT code, r²SCAN single point with density of states (24 atoms, 135 k-points, 918-point k-mesh for the density of states, spin-polarised): 3.0 min on 16 vCPUs (Intel Xeon)."]}}